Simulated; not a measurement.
{"material": "amorphous Sb₃₃Te₅₂Se₁₅", "family": "selector and phase-change alloys", "design": {"base": "Te", "second": "Sb", "second_percent": 33, "third": "Se", "third_percent": 15, "fourth": null, "fourth_percent": 0}, "nominal_atomic_percent": {"Sb": 33.0, "Se": 15.0, "Te": 52.0}, "method": "One cell of this glass, which learned potentials quenched from the melt and DFT then relaxed. One cell's values scatter about the glass's. The melts were cooled under a load, which was chosen to bring six trial glasses near their measured densities. So fast a quench leaves more disorder than a real glass has, and the composition may really crystallise or unmix. The cells were relaxed in r²SCAN+rVV10 at one k-point, without spin, first by VASP and then more tightly by our DFT code, which moved this cell's atoms by up to 1.38 Å. The density, the neighbours, the spectrum and HSE06's levels are our DFT code's, of the cells as it left them. The moduli, the formation energy and any dielectric constant are VASP's, of the cells as VASP had left them. A cell counts as relaxed if no force is over 0.15 eV/Å. A learned potential proposes how the ions follow a strain or a field, and directions in which it slides are pinned. That can leave one cell's modulus a fifth too high. The moduli are Voigt's averages, an upper bound. Neighbours are counted within 0.4 Å of the sum of their covalent radii but not across four-membered rings, and their means are over the atoms. The mean bond length averages each kind of bond's median. The formation energy is from the elements' crystals and molecules, whose runs had their own cutoff and k-meshes, with no correction. The electrons' responses are plain r²SCAN's. The spectrum is our DFT code's, of independent electrons on a 2×2×2 mesh, with the empty bands raised by HSE06's shift. Tauc's line is fitted where α is 100,000 to 400,000 per cm. The index is at 1550 nm, from that spectrum alone. The index leaves out the defects' absorption, below the Tauc gap or under 0.25 eV in r²SCAN. From that cut up to the foot of the range of Tauc's fit, or to 0.2 eV above the cut if that is higher, ε₂ is capped by a curve of Tauc's form, (1 − cut/E)², which is scaled to meet the spectrum there, so that ε₂ falls to zero with no step. That shape is a choice. The cut, and the share of ε₂ that the cap keeps, are the whole glass's. A nearly gapless cell's index can be a fifth from the others'. The gap between a cell's HSE06 levels is left out where its gap at Γ in r²SCAN+rVV10 is under 0.25 eV, as such a cell may have a lower state with spin.", "check_against_measurements": {"summary": "Against measurements on chalcogenide films and glasses, this method's mean error, and its root-mean-square error in a change, were: density 3% low and 4% (32 cases, and 1 with no value); Young's modulus 14% low and 20% (32 cases); index 7% high and 11% (18 cases); dielectric constant κ 4% high and 24% (8 cases, and 2 with no value); Tauc gap 22% low and 29% (27 cases). Over amorphous materials of all sorts, they were 1% high and 2% for 50 bond lengths, and 1% high and 13% for 53 coordination numbers. Between like materials the Tauc gap did no better than predicting no change. There were too few cases to judge dielectric constant κ. No formation energy or thermal conductivity was compared. The check didn't have the cap on the spectrum, or our DFT code's relaxation, spectra and levels, so the errors with those are untested.", "properties": {"density": {"bar": "met", "least_change_taken_as_resolved": "10%"}, "Young's modulus": {"bar": "missed, with an error in a change of 20%, against a bar of 13% and 44% for predicting no change", "least_change_taken_as_resolved": "22%"}, "refractive index": {"bar": "missed, with an error in a change of 11%, against a bar of 3.5% and 22% for predicting no change", "least_change_taken_as_resolved": "13%"}, "mean bond length": {"bar": "missed, with an error in a change of 2.7% among films, against a bar of 2% and 22% for predicting no change", "least_change_taken_as_resolved": "4%"}, "mean coordination number": {"bar": "missed, with an error in a change of 13% (15% among films), against a bar of 10% and 69% for predicting no change", "least_change_taken_as_resolved": "17%"}}, "failed": {"Tauc gap, between like materials": "an error in a change of 29%, against a bar of 9% and 24% for predicting no change"}}, "atoms_in_the_cell": {"Sb": 32, "Se": 15, "Te": 51}, "density_g_per_cm3": 5.816, "youngs_modulus_gpa": null, "mean_coordination": 2.653, "mean_bond_length_angstrom": 2.839, "formation_energy_ev_per_atom": -0.017, "refractive_index": 5.055, "tauc_gap_ev": 0.567, "bulk_modulus_gpa": null, "shear_modulus_gpa": null, "hse06_gap_between_levels_at_gamma_ev": null, "failures": ["It gave no response to a field. As VASP had left it, its gap in r²SCAN is under 0.25 eV, which is too narrow for a finite field."], "structure_from_the_learned_potential": {"cubic_cell_side_angstrom": 14.898, "positions_angstrom": {"Sb": [[2.133, 6.053, 10.968], [14.41, 4.639, 14.254], [5.354, 7.905, 0.816], [10.374, 13.531, 11.388], [9.504, 2.503, 5.532], [8.764, 11.981, 6.757], [14.344, 14.177, 9.99], [5.621, 3.51, 7.211], [12.4, 5.855, 6.266], [10.424, 8.943, 9.608], [3.255, 13.313, 10.566], [9.615, 11.455, 0.6], [1.459, 1.097, 14.667], [0.629, 10.781, 3.45], [14.857, 9.563, 7.736], [14.23, 12.243, 14.404], [7.908, 6.701, 11.926], [4.618, 2.405, 11.444], [0.239, 13.099, 6.599], [8.665, 0.382, 8.551], [2.21, 6.395, 7.162], [2.146, 2.481, 6.86], [3.479, 12.125, 0.723], [5.381, 0.379, 1.019], [8.549, 8.057, 6.098], [11.421, 13.334, 4.218], [13.69, 6.948, 2.703], [4.895, 0.201, 7.512], [7.034, 5.378, 3.557], [11.314, 5.018, 10.308], [3.796, 4.276, 14.779], [8.734, 0.516, 2.004]], "Se": [[11.98, 7.928, 4.369], [10.886, 0.81, 10.133], [0.986, 12.088, 9.971], [4.156, 14.238, 13.9], [4.768, 5.579, 2.294], [11.631, 10.724, 2.06], [13.463, 11.141, 6.056], [7.057, 14.586, 6.213], [1.971, 3.143, 13.014], [10.423, 9.857, 6.786], [10.443, 7.354, 11.985], [3.258, 0.568, 5.478], [0.492, 7.854, 5.849], [5.148, 13.147, 2.548], [10.395, 10.718, 12.982]], "Te": [[4.418, 12.406, 8.189], [2.702, 8.324, 9.411], [11.686, 3.359, 7.915], [5.078, 4.716, 9.779], [9.085, 3.62, 11.589], [7.175, 8.993, 3.0], [14.796, 7.189, 12.388], [12.941, 7.701, 9.034], [12.844, 10.531, 12.198], [11.189, 1.121, 3.27], [1.714, 4.415, 4.687], [11.062, 13.936, 6.994], [13.84, 4.283, 4.254], [13.252, 3.44, 11.652], [12.433, 11.809, 9.718], [0.764, 13.267, 1.995], [8.33, 3.434, 8.065], [1.386, 8.229, 14.595], [7.606, 9.558, 11.578], [8.873, 3.179, 0.99], [5.833, 10.781, 14.537], [10.427, 14.238, 0.009], [5.733, 6.09, 5.998], [8.895, 6.767, 8.634], [4.45, 6.591, 13.046], [14.071, 2.26, 0.998], [4.939, 10.073, 11.991], [13.911, 14.694, 12.738], [13.578, 9.463, 0.747], [6.892, 2.547, 4.141], [14.313, 1.652, 6.877], [2.903, 9.491, 2.286], [1.592, 11.047, 13.258], [2.391, 11.666, 5.505], [14.576, 0.108, 4.537], [1.498, 5.772, 1.266], [7.812, 6.544, 14.86], [4.87, 9.5, 4.744], [6.263, 2.934, 13.726], [12.092, 5.79, 0.672], [6.539, 9.773, 7.096], [9.575, 8.294, 1.221], [10.363, 4.976, 4.445], [10.783, 3.08, 13.75], [8.814, 12.422, 3.579], [3.156, 1.935, 1.964], [8.178, 14.542, 13.035], [6.408, 0.349, 10.586], [0.448, 4.888, 8.769], [8.305, 12.453, 9.649], [2.106, 0.877, 9.775]]}}, "structure_relaxed_by_dft": {"cubic_cell_side_angstrom": 14.901, "positions_angstrom": {"Sb": [[2.094, 5.999, 10.924], [14.482, 4.767, 14.364], [5.876, 7.907, 0.784], [9.98, 13.299, 11.601], [9.72, 2.471, 5.946], [8.718, 12.001, 6.848], [13.403, 14.557, 10.045], [5.646, 3.3, 6.959], [12.589, 5.487, 6.762], [10.616, 8.83, 9.918], [2.652, 13.292, 10.706], [9.953, 11.509, 1.013], [1.36, 1.226, 14.699], [0.975, 10.83, 3.131], [0.178, 9.825, 7.626], [14.491, 12.093, 14.036], [6.706, 5.981, 12.103], [4.438, 2.343, 11.34], [0.853, 13.273, 6.288], [8.367, 0.252, 8.777], [2.162, 6.441, 6.977], [1.77, 2.358, 6.858], [3.839, 12.058, 0.228], [5.435, 0.407, 0.826], [8.663, 8.163, 6.259], [11.521, 13.38, 4.241], [13.546, 6.988, 2.79], [4.618, 0.034, 7.742], [7.213, 5.206, 3.555], [11.437, 5.176, 10.592], [3.766, 4.325, 0.149], [8.624, 0.635, 2.158]], "Se": [[11.563, 8.315, 4.003], [10.656, 0.674, 10.544], [0.443, 12.664, 9.559], [4.056, 14.451, 13.725], [4.964, 5.73, 2.296], [12.356, 11.891, 1.823], [13.813, 11.446, 5.991], [6.872, 14.533, 6.498], [1.85, 3.333, 13.159], [10.431, 9.976, 6.905], [11.017, 7.322, 12.038], [3.156, 0.44, 5.559], [0.535, 8.05, 5.703], [5.495, 13.017, 2.082], [10.563, 10.592, 13.312]], "Te": [[3.976, 12.243, 8.383], [2.718, 8.205, 9.275], [11.855, 3.06, 8.013], [4.777, 4.545, 9.608], [9.294, 3.75, 11.799], [7.364, 9.049, 3.066], [14.781, 7.154, 12.378], [13.316, 8.164, 9.144], [12.782, 10.557, 12.074], [11.136, 1.232, 3.339], [1.47, 4.177, 4.566], [10.929, 13.907, 7.143], [13.544, 4.213, 4.372], [13.222, 3.324, 11.995], [12.046, 12.087, 9.653], [1.173, 13.26, 1.629], [8.116, 3.262, 8.32], [1.428, 8.241, 14.642], [7.026, 8.399, 10.502], [8.546, 3.292, 0.856], [6.219, 10.747, 14.041], [10.207, 14.374, 0.059], [5.958, 5.954, 6.051], [9.203, 6.688, 8.676], [4.109, 6.787, 13.132], [13.924, 2.36, 1.008], [5.064, 10.053, 11.625], [13.761, 14.602, 12.847], [13.972, 9.567, 1.027], [6.905, 2.482, 4.305], [14.16, 0.909, 6.688], [3.139, 9.484, 1.956], [1.852, 10.826, 12.766], [3.424, 11.848, 4.832], [14.792, 14.696, 3.994], [1.415, 5.89, 1.546], [8.149, 6.86, 14.445], [4.654, 9.361, 4.911], [6.327, 3.092, 13.954], [12.032, 5.937, 0.689], [6.389, 9.729, 7.156], [9.984, 8.418, 1.967], [10.339, 4.99, 4.822], [11.069, 2.915, 13.839], [8.872, 12.535, 3.69], [3.188, 1.95, 1.966], [7.982, 14.673, 13.195], [6.098, 0.12, 10.674], [0.309, 4.868, 8.48], [7.983, 12.267, 9.743], [2.187, 1.168, 9.982]]}}, "structure_as_vasp_had_left_it": {"cubic_cell_side_angstrom": 14.913, "positions_angstrom": {"Sb": [[2.228, 6.031, 10.891], [14.526, 4.757, 14.16], [5.335, 8.006, 0.69], [10.24, 13.341, 11.553], [9.807, 2.493, 5.847], [8.701, 12.031, 6.698], [13.602, 14.336, 10.049], [5.689, 3.377, 7.082], [12.35, 5.985, 6.137], [10.473, 8.994, 9.349], [3.094, 13.391, 10.722], [9.66, 11.411, 0.78], [1.422, 1.182, 14.518], [0.735, 10.843, 3.554], [0.174, 9.763, 7.69], [14.18, 12.162, 14.494], [7.856, 6.707, 11.844], [4.688, 2.473, 11.426], [0.729, 13.404, 6.6], [8.555, 0.257, 8.66], [2.274, 6.536, 7.014], [1.899, 2.496, 6.981], [3.613, 12.211, 0.696], [5.382, 0.472, 1.209], [8.498, 8.091, 5.942], [11.49, 13.433, 4.212], [13.569, 6.872, 2.572], [4.815, 0.164, 7.737], [7.035, 5.071, 3.357], [11.317, 5.183, 10.339], [3.806, 4.349, 0.042], [8.698, 0.615, 2.214]], "Se": [[11.951, 7.983, 4.223], [10.96, 0.563, 10.239], [0.888, 12.62, 9.638], [4.264, 14.359, 14.014], [4.693, 5.646, 2.32], [11.823, 10.959, 2.143], [13.683, 11.549, 6.374], [7.031, 14.564, 6.403], [1.88, 3.313, 12.99], [10.393, 9.888, 6.629], [10.478, 7.378, 11.817], [3.12, 0.466, 5.72], [0.462, 7.977, 5.774], [5.121, 13.155, 2.619], [10.301, 10.521, 13.199]], "Te": [[4.477, 12.38, 8.456], [2.906, 8.29, 9.305], [11.952, 3.32, 7.791], [5.048, 4.67, 9.654], [9.351, 3.604, 11.674], [7.103, 9.096, 2.983], [14.891, 7.202, 12.301], [13.061, 7.916, 8.904], [12.724, 10.4, 12.375], [11.249, 1.263, 3.32], [1.55, 4.272, 4.658], [10.989, 13.947, 7.001], [13.702, 4.202, 4.264], [13.317, 3.446, 11.655], [12.452, 11.668, 9.895], [0.85, 13.306, 1.967], [8.25, 3.294, 8.233], [1.448, 8.388, 14.55], [7.342, 9.446, 11.071], [8.919, 3.152, 0.753], [5.896, 10.746, 14.395], [10.404, 14.212, 0.175], [5.928, 5.942, 5.855], [9.055, 6.683, 8.43], [4.555, 6.524, 13.034], [13.957, 2.33, 0.788], [4.825, 10.186, 11.875], [13.631, 14.59, 12.826], [13.686, 9.48, 0.912], [6.898, 2.365, 4.244], [14.184, 1.166, 7.031], [2.811, 9.44, 2.22], [1.52, 11.044, 13.148], [2.714, 11.449, 5.581], [14.677, 14.874, 4.3], [1.449, 5.807, 1.263], [7.781, 6.621, 14.819], [4.639, 9.23, 4.814], [6.488, 3.024, 14.22], [11.994, 5.685, 0.536], [6.412, 9.713, 7.027], [9.484, 8.191, 1.486], [10.263, 4.944, 4.467], [11.297, 2.674, 13.534], [8.803, 12.595, 3.652], [2.999, 1.957, 1.923], [8.29, 14.685, 13.17], [6.365, 0.277, 10.741], [0.486, 5.045, 8.662], [8.181, 12.394, 9.705], [2.472, 1.201, 10.047]]}}, "notes_on_the_results": {"why_null": "Values of hse06_gap_between_levels_at_gamma_ev that aren't known to be sound are left out. Values of youngs_modulus_gpa, bulk_modulus_gpa and shear_modulus_gpa that aren't known to be sound are left out."}, "run_times": ["melt and quench on a learned NEP in LAMMPS, and an anneal on PET-MAD-S 1.6, 6 runs (98 to 102 atoms): 712 to 937 s each on 4 vCPUs (Intel Xeon).", "r²SCAN+rVV10 relaxation in our DFT code, 6 runs (98 to 102 atoms): 104 to 556 s each on 8 vCPUs (AMD EPYC, Intel Xeon).", "r²SCAN optical spectrum and HSE06 levels in our DFT code, 6 runs (98 to 102 atoms): 127 to 241 s each on 16 vCPUs (AMD EPYC, Intel Xeon)."]}